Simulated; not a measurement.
{"material": "amorphous SiO₂/largely crystalline HfO₂ with an oxide layer of 75% Pb and 25% Ta", "family": "dipole layers between amorphous silica and largely crystalline hafnia", "design": {"dopant": "Pb", "codopant": "Ta", "share": 25}, "added_cations_1e14_per_cm2": {"Pb": 5.44, "Ta": 1.81}, "method": "Learned potentials made this structure. NEP89 quenched the two films, and PET-MAD relaxed them, and then, with every mass set to 25 u, melted the middle of the stack at 5000 K, held it at 3200 K for 4.5 ps, cooled it to 1400 K in 9 ps and then to 100 K, and relaxed it. r²SCAN at 500 eV (PAW, Γ point, dipole correction) then relaxed it for up to 12 steps, towards 0.12 eV/Å. Atoms tagged 0 stayed where the potentials put them, and those tagged 2 moved as one body. The undoped stacks' and crystalline oxides' values were calculated beforehand in the DFT code, with the same PAW files. A threshold shift is the vacuum step of a blank, which is the same stack with a layer of HfO₂, less this stack's.", "check_against_measurements": "This method missed its check: for six elements, differences between mean shifts were 0.32 V off, where 0.25 was allowed and predicting no change gives 0.44. That supports a large change's direction, and not its size. The other quantities are unchecked. No measured shift was compared for Pb.", "limits": "There is no silicon channel, gate metal or fixed charge, and the layer was put at the interface by hand. The potentials have no explicit long-range electrostatics. PET-MAD's energies favour large dipoles more than r²SCAN's do, so it probably exaggerates differences between layers. The slab's free faces can set its gap. The melt's height is fixed by an assumed volume for each oxide, which the added thickness mostly repeats.", "note": "This is one small glass. Its step scatters from glass to glass by 0.6 to 1.2 V, depending on the layer, so only the mean of many is a prediction. A state's shares are as the DFT code divides it among the atoms, and another division would give other shares.", "zero_of_the_shifts": "The blank only adds HfO₂ to HfO₂, which should shift nothing, yet its vacuum step lies 0.26 ± 0.05 V from that of the stack with no layer, for an unknown cause. So the zero of these shifts is unsure by about that much, and those from the blank were mostly more negative than the measured ones.", "threshold_shift_of_all_cells_V": {"mean": -0.718, "standard_error": 0.073, "cells": 128, "mean_from_the_stack_with_no_layer": -0.453}, "r2SCAN": {"vacuum_step_hafnia_less_silica_eV": -1.688, "slab_gap_eV": 3.972, "highest_filled_state_shares": {"O": 0.77, "Si": 0.0, "Hf": 0.04, "Pb": 0.19, "Ta": 0.0}, "lowest_empty_state_shares": {"O": 0.38, "Si": 0.01, "Hf": 0.05, "Pb": 0.51, "Ta": 0.05}, "threshold_shift_V": 0.095, "largest_force_left_eV_per_angstrom": 0.098, "dopants": {"Pb": {"effective_coordination_number": 3.11, "oxygen_bond_angstrom": 2.28, "share_of_its_oxygens_on_Si": 0.18, "share_of_its_oxygens_on_Hf": 0.82}, "Ta": {"effective_coordination_number": 4.81, "oxygen_bond_angstrom": 1.928, "share_of_its_oxygens_on_Si": 0.0, "share_of_its_oxygens_on_Hf": 0.9}}, "Si_O_Si_bridges": 45, "oxygens_on_one_Si": 6, "O_O_bonds": 0}, "structure_from_the_learned_potentials": {"cell_angstrom": [10.5, 10.5, 30.0], "elements": "O O O Si O Si O Si O O O Si Si O Si O Si O O Si O O O Si Si O O O Si Si O Si O Si O Si O Si O Si O O Si O Si O O O O Si O O O O O O O O O O Si O Si O Si O O O O O Si O O O O O Hf O Hf Hf Hf Hf O O O O Hf O O Hf O O Hf O O Hf O O Hf O O O Hf O O O O Hf O Hf Hf O O O Hf O Hf O Hf O Hf O O Hf O O O O O O O O O O Hf Hf O Hf O Hf O O Hf O O O O Pb O O O Pb Pb Ta O Pb Pb O O Pb O O Ta", "tags": "0001011001011100000101101101110001101010100110110100101011000011010100011111211122112121222222122211211121212212221112121112222121121121221221121111111111111111111", "positions_angstrom": [[5.747, 2.725, 7.788], [1.735, 3.892, 5.82], [0.318, 4.396, 7.966], [6.258, 3.07, 9.276], [6.294, 5.914, 7.648], [3.771, 4.598, 10.581], [9.248, 6.104, 14.596], [0.259, 4.372, 6.339], [9.318, 0.576, 5.558], [6.072, 5.327, 12.496], [5.131, 6.697, 5.552], [9.894, 8.942, 11.656], [1.004, 4.962, 9.321], [8.726, 4.549, 12.406], [8.843, 1.992, 6.218], [10.344, 5.91, 5.935], [7.461, 5.685, 8.75], [9.013, 8.357, 6.198], [1.593, 8.544, 7.922], [6.69, 9.059, 11.154], [6.5, 4.325, 5.597], [5.795, 8.999, 9.77], [8.258, 1.609, 12.278], [5.953, 2.95, 6.199], [1.548, 8.105, 9.474], [6.087, 7.814, 12.008], [3.918, 0.04, 8.785], [10.214, 7.781, 12.763], [0.084, 6.578, 13.808], [4.295, 8.97, 9.124], [9.634, 3.344, 5.728], [9.035, 6.769, 6.4], [1.346, 0.962, 8.59], [10.242, 4.228, 12.046], [3.328, 4.182, 12.066], [6.416, 5.857, 6.019], [0.406, 8.788, 10.396], [2.049, 9.017, 6.439], [4.986, 3.718, 10.009], [10.226, 0.905, 8.621], [7.083, 6.381, 10.151], [4.352, 7.884, 7.891], [3.193, 3.701, 6.548], [1.168, 6.555, 9.401], [5.912, 6.368, 11.281], [0.735, 9.336, 5.582], [3.033, 8.475, 10.06], [4.428, 6.115, 10.647], [9.304, 1.963, 7.787], [6.714, 1.477, 11.815], [8.743, 6.346, 7.972], [9.842, 10.011, 7.894], [1.16, 6.922, 14.98], [4.4, 3.028, 5.634], [8.336, 8.922, 11.109], [3.531, 5.275, 7.029], [2.51, 4.428, 9.586], [0.009, 4.498, 10.487], [7.236, 1.981, 5.883], [2.794, 10.474, 6.547], [9.833, 9.723, 6.294], [7.792, 6.409, 5.444], [9.751, 1.334, 11.76], [6.688, 1.835, 10.21], [3.943, 6.858, 6.655], [9.802, 1.146, 10.153], [7.516, 4.09, 9.067], [10.226, 10.387, 12.354], [2.828, 7.73, 5.841], [3.059, 2.506, 7.67], [2.815, 0.906, 7.899], [6.305, 10.405, 11.922], [7.143, 4.846, 19.97], [4.35, 3.806, 14.728], [0.119, 2.626, 12.285], [7.732, 3.664, 15.027], [0.368, 5.592, 24.125], [4.026, 2.787, 18.853], [7.549, 5.225, 13.9], [0.37, 1.34, 20.402], [2.119, 8.256, 23.02], [7.367, 5.592, 24.125], [2.244, 9.001, 16.979], [3.769, 7.83, 18.928], [7.369, 6.844, 22.542], [6.836, 7.385, 18.619], [9.117, 8.255, 23.023], [5.518, 0.109, 20.692], [7.366, 4.12, 22.738], [5.615, 3.005, 23.027], [0.367, 9.371, 22.738], [9.116, 4.444, 24.552], [7.369, 0.34, 24.131], [7.365, 1.594, 22.55], [7.111, 10.342, 18.809], [0.368, 0.339, 24.132], [5.622, 9.693, 24.553], [2.118, 4.442, 24.555], [8.892, 3.9, 19.242], [2.185, 0.195, 20.688], [7.37, 9.373, 22.734], [0.601, 0.094, 18.761], [7.332, 1.164, 20.417], [9.108, 7.988, 20.791], [5.612, 1.636, 24.504], [1.776, 5.091, 17.587], [2.116, 6.884, 24.493], [5.669, 6.775, 16.876], [5.617, 6.887, 24.495], [3.866, 5.592, 24.123], [2.123, 9.331, 19.105], [3.864, 4.119, 22.735], [9.115, 9.691, 24.556], [9.119, 1.634, 24.504], [0.45, 6.744, 20.407], [6.37, 6.408, 15.118], [7.509, 6.758, 20.419], [2.115, 1.632, 24.506], [1.942, 6.996, 16.827], [5.615, 4.446, 24.549], [3.861, 1.34, 20.432], [2.07, 2.372, 17.231], [5.676, 7.839, 20.864], [2.115, 3.002, 23.03], [0.367, 6.844, 22.54], [3.868, 6.845, 22.54], [2.12, 9.69, 24.551], [4.687, 5.183, 19.928], [9.12, 6.885, 24.497], [9.13, 0.231, 20.419], [2.046, 8.098, 20.91], [0.367, 1.592, 22.548], [5.776, 4.668, 17.442], [3.785, 6.588, 16.302], [9.115, 3.004, 23.029], [3.624, 6.665, 20.508], [3.864, 1.593, 22.548], [5.62, 8.256, 23.021], [1.994, 5.5, 20.278], [3.87, 0.339, 24.131], [3.872, 9.372, 22.737], [5.415, 8.815, 17.011], [5.547, 9.144, 19.12], [0.367, 4.119, 22.738], [9.053, 2.667, 20.939], [0.244, 2.952, 19.045], [3.88, 10.475, 18.704], [3.864, 10.294, 16.364], [9.065, 4.63, 17.461], [5.612, 2.679, 20.889], [2.181, 2.708, 20.671], [3.619, 2.322, 13.213], [9.986, 3.892, 15.756], [5.678, 3.819, 19.162], [7.262, 2.569, 18.852], [3.99, 5.783, 13.876], [9.153, 9.368, 18.538], [5.768, 2.292, 12.796], [0.652, 5.258, 12.98], [5.908, 2.809, 15.894], [9.401, 5.555, 20.236], [0.846, 7.626, 18.617], [2.075, 3.504, 18.576]]}, "structure_after_r2SCAN": {"cell_angstrom": [10.5, 10.5, 30.0], "elements": "O O O Si O Si O Si O O O Si Si O Si O Si O O Si O O O Si Si O O O Si Si O Si O Si O Si O Si O Si O O Si O Si O O O O Si O O O O O O O O O O Si O Si O Si O O O O O Si O O O O O Hf O Hf Hf Hf Hf O O O O Hf O O Hf O O Hf O O Hf O O Hf O O O Hf O O O O Hf O Hf Hf O O O Hf O Hf O Hf O Hf O O Hf O O O O O O O O O O Hf Hf O Hf O Hf O O Hf O O O O Pb O O O Pb Pb Ta O Pb Pb O O Pb O O Ta", "tags": "0001011001011100000101101101110001101010100110110100101011000011010100011111211122112121222222122211211121212212221112121112222121121121221221121111111111111111111", "positions_angstrom": [[5.747, 2.725, 7.788], [1.735, 3.892, 5.82], [0.318, 4.396, 7.966], [6.262, 3.066, 9.273], [6.294, 5.914, 7.648], [3.749, 4.586, 10.518], [9.011, 6.031, 14.513], [0.259, 4.372, 6.339], [9.318, 0.576, 5.558], [5.963, 5.267, 12.428], [5.131, 6.697, 5.552], [9.846, 8.878, 11.647], [0.993, 4.95, 9.323], [8.626, 4.433, 12.333], [8.843, 1.992, 6.218], [10.344, 5.91, 5.935], [7.461, 5.685, 8.75], [9.013, 8.357, 6.198], [1.593, 8.544, 7.922], [6.649, 9.021, 11.149], [6.5, 4.325, 5.597], [5.774, 8.979, 9.76], [8.214, 1.526, 12.27], [5.953, 2.95, 6.199], [1.528, 8.096, 9.474], [6.023, 7.784, 11.998], [3.918, 0.04, 8.785], [10.132, 7.697, 12.735], [-0.104, 6.472, 13.796], [4.276, 8.965, 9.119], [9.634, 3.344, 5.728], [9.035, 6.769, 6.4], [1.346, 0.962, 8.59], [10.162, 4.148, 12.022], [3.244, 4.134, 11.971], [6.416, 5.857, 6.019], [0.375, 8.765, 10.395], [2.049, 9.017, 6.439], [4.982, 3.706, 9.994], [10.226, 0.905, 8.621], [7.046, 6.373, 10.145], [4.352, 7.884, 7.891], [3.193, 3.701, 6.548], [1.146, 6.543, 9.422], [5.85, 6.348, 11.253], [0.735, 9.336, 5.582], [3.01, 8.479, 10.06], [4.378, 6.11, 10.589], [9.304, 1.963, 7.787], [6.676, 1.436, 11.781], [8.743, 6.346, 7.972], [9.842, 10.011, 7.894], [0.924, 6.781, 15.004], [4.4, 3.028, 5.634], [8.289, 8.882, 11.106], [3.531, 5.275, 7.029], [2.505, 4.419, 9.506], [0.017, 4.445, 10.487], [7.236, 1.981, 5.883], [2.794, 10.474, 6.547], [9.833, 9.723, 6.294], [7.792, 6.409, 5.444], [9.709, 1.262, 11.758], [6.683, 1.808, 10.181], [3.943, 6.858, 6.655], [9.787, 1.099, 10.152], [7.516, 4.09, 9.067], [10.178, 10.318, 12.362], [2.828, 7.73, 5.841], [3.059, 2.506, 7.67], [2.815, 0.906, 7.899], [6.247, 10.37, 11.906], [6.702, 4.471, 19.942], [4.1, 3.601, 14.61], [0.068, 2.556, 12.279], [7.535, 3.437, 14.875], [-0.098, 5.222, 24.08], [3.564, 2.463, 18.79], [7.399, 5.051, 13.83], [-0.096, 0.989, 20.367], [1.653, 7.886, 22.975], [6.901, 5.222, 24.08], [1.871, 8.731, 16.964], [3.296, 7.464, 18.864], [6.903, 6.475, 22.496], [6.415, 7.041, 18.595], [8.651, 7.886, 22.978], [5.061, -0.246, 20.675], [6.9, 3.751, 22.692], [5.149, 2.635, 22.982], [-0.099, 9.001, 22.692], [8.65, 4.074, 24.507], [6.903, -0.03, 24.086], [6.899, 1.224, 22.504], [6.672, 9.967, 18.797], [-0.098, -0.031, 24.086], [5.156, 9.323, 24.507], [1.652, 4.072, 24.51], [8.441, 3.528, 19.168], [1.726, -0.139, 20.657], [6.904, 9.003, 22.689], [0.126, -0.253, 18.727], [6.874, 0.809, 20.378], [8.651, 7.629, 20.764], [5.146, 1.267, 24.458], [1.379, 4.79, 17.574], [1.65, 6.515, 24.448], [5.345, 6.461, 16.832], [5.151, 6.517, 24.45], [3.4, 5.222, 24.078], [1.669, 9.02, 19.069], [3.398, 3.749, 22.69], [8.649, 9.321, 24.51], [8.653, 1.265, 24.458], [-0.0, 6.412, 20.349], [6.121, 6.112, 15.105], [7.066, 6.387, 20.38], [1.649, 1.262, 24.461], [1.654, 6.714, 16.848], [5.149, 4.077, 24.504], [3.408, 1.002, 20.39], [1.551, 2.086, 17.169], [5.205, 7.477, 20.817], [1.649, 2.632, 22.985], [-0.099, 6.474, 22.495], [3.402, 6.475, 22.494], [1.654, 9.32, 24.505], [4.236, 4.825, 19.905], [8.654, 6.515, 24.452], [8.675, -0.124, 20.396], [1.596, 7.755, 20.868], [-0.099, 1.222, 22.503], [5.397, 4.363, 17.408], [3.467, 6.253, 16.275], [8.649, 2.634, 22.984], [3.173, 6.31, 20.463], [3.398, 1.223, 22.503], [5.154, 7.886, 22.976], [1.528, 5.157, 20.244], [3.404, -0.031, 24.085], [3.406, 9.002, 22.691], [4.999, 8.498, 16.993], [5.094, 8.799, 19.096], [-0.099, 3.749, 22.693], [8.585, 2.32, 20.884], [-0.191, 2.613, 19.048], [3.445, 10.147, 18.692], [3.487, 10.032, 16.334], [8.67, 4.12, 17.349], [5.152, 2.325, 20.832], [1.744, 2.367, 20.644], [3.526, 2.19, 12.984], [9.777, 3.547, 15.682], [5.233, 3.479, 19.108], [6.8, 2.202, 18.797], [3.789, 5.629, 13.826], [8.703, 8.986, 18.464], [5.715, 2.273, 12.724], [0.523, 5.166, 12.998], [5.691, 2.596, 15.748], [8.949, 5.258, 20.02], [0.426, 7.316, 18.575], [1.627, 3.182, 18.547]]}, "run_times": ["melt and quench of 2 cells with the learned potential PET-MAD, 64 runs (163 atoms): 2,686 to 6,185 s each on 4 vCPUs (AMD EPYC).", "r²SCAN relaxation, 128 runs (163 atoms): 104 to 767 s each on 16 vCPUs (AMD EPYC, Intel Xeon).", "HSE06 single point, 4 runs (163 atoms): 394 to 766 s each on 16 vCPUs (AMD EPYC, Intel Xeon)."]}